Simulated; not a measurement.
{"formula": "TlSbTeSe", "space_group": "R3m", "property": "refractive index and optical absorption", "method": {"name": "r²SCAN+rVV10 by independent particles, moved to HSE06's gap, without excitons, local fields, phonons or spin–orbit coupling", "program": "dft", "known_error": "In our test on PbTe, whose gap spin–orbit coupling nearly closes, this method falsely made it a solar cell of 28% efficiency."}, "notes": ["If p, d or f levels of Tl, Sb and Te form a band edge, spin–orbit coupling mixes them, which can brighten a weak or forbidden transition, though not one that parity forbids.", "The remaining notes are on the crystal's structure and ground state.", "Without spin–orbit coupling, a narrow gap in r²SCAN+rVV10 of a compound of Sb, Te, Hg or Tl can be too wide as well as too narrow.", "With spin–orbit coupling a gap in r²SCAN+rVV10 is usually too narrow, so it needn't be nearer the real one than the gap without."], "caution": "Some of these results are doubtful; see the notes after them.", "values": {"refractive_index_at_long_wavelengths": 4.87, "electronic_permittivity": 23.7, "refractive_index_at_589_nm": 6.56, "refractive_index_at_589_nm_by_polarisation": {"across c": 6.53, "along c": 6.61}, "birefringence_at_long_wavelengths": 0.114, "birefringence_at_589_nm": 0.082, "abbe_number": null, "onset_of_direct_absorption_at_1_per_μm_eV": 0.82, "onset_above_band_gap_eV": 0.52, "onset_of_direct_absorption_at_10_per_μm_eV": 1.35, "direct_absorption_at_589_nm_per_μm": 67, "efficiency_of_an_ideal_solar_cell_0.5_μm_thick_by_direct_absorption_percent": 4.1}, "structure": {"cell": {"a": 4.296, "c": 23.159}, "sites": [["Tl", "3a", 0, 0, 0], ["Sb", "3a", 0, 0, 0.4853], ["Te", "3a", 0, 0, 0.2274], ["Se", "3a", 0, 0, 0.75]], "relaxed_in": "r²SCAN+rVV10", "starting_structure": "a calculated one from the Open Quantum Materials Database"}, "ground_state": {"method": "r²SCAN+rVV10", "program": "dft", "energy_above_hull_meV_per_atom": 5, "magnetic_order": "none"}, "notes_on_the_results": {"notes": ["Spin–orbit coupling takes much of HSE06's gap, so this spectrum, which lacks it, may be far from the real one.", "Every transition is moved up by 0.13 eV, which makes the least direct gap 0.30 eV, as in HSE06. That is also its band gap.", "The transition across r²SCAN+rVV10's least direct gap, at Γ, is weak: its Kane energy 2|p|²/m is 0.95 eV, as a mean over polarisations (0.00 across c and 2.9 along c). The first transition at that point whose mean Kane energy is 1 eV or more lies 0.91 eV higher.", "Direct absorption that is under 1 per μm, but can still matter in a thick piece, begins at the least direct gap of 0.30 eV.", "The polarisations' onsets lie close together: their spread, from where one reaches 1 per μm to where all do, is 0.01 eV.", "Up to 7 eV, the mean ε₂, smoothed by 0.1 eV, has a peak of 51 at 2.3 eV.", "Light of 589 nm lies above the direct gap, so the index there is the real part of a complex one, which we haven't tested and which can change fast with the wavelength. The mean index doesn't rise from 656 nm to 486, where it is 6.47 and 4.56, so it has no Abbe number.", "Sunlight (AM1.5G) offers 69.0 mA/cm² above the band gap of 0.30 eV, of which a film 500 nm thick on a mirror, with no reflection at its front, absorbs 58.9. With only the radiative loss of a perfect absorber with that gap, a film's efficiency would be 4.1%.", "Spin–orbit coupling, which is left out, narrows the least direct gap by 0.21 eV, and may move the onsets by as much. A solar cell's efficiency could be far from this one.", "Spin–orbit coupling may invert these bands, which would make this spectrum's edge false.", "The onsets share the error of HSE06's gap. In our tests on 27 semiconductors to which it gave under 1 eV, HSE06 missed the measured gap by 0.2 eV on average."]}, "run_times": {"this_property": ["HSE06 single point with band energies, 3 runs (4 atoms, 196 k-points): from 33 s to 49 s (both of those: bands at 3 k-points) on 16 vCPUs (Intel Xeon), summing to 2.2 min.", "r²SCAN+rVV10 single point with independent-particle optics (4 atoms, 256 k-points, 53 bands, k·p interpolation between the k-points): 34 s on 4 vCPUs (Intel Xeon).", "r²SCAN+rVV10 single point with independent-particle optics (4 atoms, 256 k-points, 1 k-point for the optics, 7 empty bands): 26 s on 4 vCPUs (Intel Xeon).", "Together these used 39 vCPU-minutes."]}}